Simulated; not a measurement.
{"formula": "KReBr6", "space_group": "C2/c", "property": "electric field gradients and quadrupole couplings", "method": {"name": "r²SCAN+rVV10", "program": "dft", "known_error": "In our tests on 74 crystals, none a known magnet or with a U, 83 quadrupole couplings lay typically 10% from the measured ones, but small ones can be far off, and in four salts with nearly degenerate d orbitals Fe's Mössbauer splittings were mostly 1.6 to 3 times too large."}, "notes": ["The gradients are for atoms at rest. Vzz is the tensor's principal value of largest size. A coupling is the size of eQVzz/h, for the isotope's tabulated quadrupole moment Q (Stone, IAEA, INDC(NDS)-0833, 2021). A site's number counts its element's sites in the structure's order. The gradients are calculated with harder PAW data than usual, which can change the gradients at elements other than Re by about a tenth.", "Spin–orbit coupling is left out, which can move the gradients at and beside Re. In our tests it moved some heavy elements' by next to nothing, and Bi's in Bi₂Se₃ by over half.", "The gradients are those of the magnetic state, whose order, uneven filling of the orbitals or slight distortion can give a site a gradient or an asymmetry that the structure's symmetry forbids. Where it makes a site's atoms differ, the largest is given. An NQR line leaves out the hyperfine field of that order, which would split it.", "The remaining notes are on the crystal's structure and ground state.", "Without a U, r²SCAN+rVV10 can turn an insulating oxide or halide with moments into a metal.", "The magnetic orders were compared without spin–orbit coupling, which is strong on Re, and can change which is lowest.", "r²SCAN+rVV10 can give a metal moments that are too large, or that the real one lacks, and can choose the wrong order."], "caution": "Some of these results are doubtful; see the notes after them.", "structure": {"cell": {"a": 9.917, "b": 8.54, "c": 11.557, "beta": 96.76}, "sites": [["K", "4e", 0, 0.5102, 0.25], ["Re", "4c", 0.25, 0.25, 0], ["Br", "8f", 0.0207, 0.1689, 0.9174], ["Br", "8f", 0.1788, 0.4717, 0.5082], ["Br", "8f", 0.1887, 0.2009, 0.2013]], "relaxed_in": "r²SCAN+rVV10", "starting_structure": "a calculated one from the Alexandria database"}, "values": {"sites": {"K": {"Vzz_1e21_V_per_m2": 0.18, "asymmetry": 0.26, "isotope": "39K", "quadrupole_coupling_size_MHz": 0.268, "highest_NQR_line_MHz": 0.135}, "Re": {"Vzz_1e21_V_per_m2": -7.46, "asymmetry": 0.57, "Vzz_axis": "along c", "isotope": "187Re", "quadrupole_coupling_size_MHz": 350, "highest_NQR_line_MHz": 99.4}, "Br1": {"Vzz_1e21_V_per_m2": 26.7, "asymmetry": 0.33, "isotope": "79Br", "quadrupole_coupling_size_MHz": 199, "highest_NQR_line_MHz": 101}, "Br2": {"Vzz_1e21_V_per_m2": 30.6, "asymmetry": 0.37, "isotope": "79Br", "quadrupole_coupling_size_MHz": 228, "highest_NQR_line_MHz": 117}, "Br3": {"Vzz_1e21_V_per_m2": 34.0, "asymmetry": 0.08, "isotope": "79Br", "quadrupole_coupling_size_MHz": 254, "highest_NQR_line_MHz": 127}}}, "ground_state": {"method": "r²SCAN+rVV10", "program": "dft", "energy_above_hull_meV_per_atom": 16, "magnetic_order": "ferromagnetic", "kind_of_order_is_decided_in_this_method": false}, "notes_on_the_results": {"notes": ["By Löwdin's projections, Re's d orbitals hold 5.39 electrons, and dxy + dx²−y² − (dxz + dyz)/2 − dz² is −0.15, with z along the axis of Vzz. These counts move charge from anions to cations, so they compare only between sites with like neighbours, and to about 0.03 electron. A positive imbalance makes Vzz more positive, but uneven p orbitals, which aren't counted, often outweigh it.", "At K, Br1, Br2 and Br3, a coarser mesh of k-points may change the gradient by up to a quarter, or by 0.04 × 10²¹ V/m² where it is small.", "The remaining notes are on the crystal's structure and ground state.", "The magnetic order is undecided, since the lowest states are too close to rank with confidence."]}, "run_times": {"this_property": ["r²SCAN+rVV10 single point with electric field gradients, 2 runs (16 atoms, spin-polarised, 800 eV cutoff): 6.0 min (192 k-points) and 16 min (400 k-points) on 16 vCPUs (Intel Xeon).", "r²SCAN+rVV10 single point (16 atoms, 200 k-points, spin-polarised): 47 s on 16 vCPUs (AMD EPYC).", "Together these used 6.1 vCPU-hours."]}}